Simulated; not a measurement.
{"formula": "Ca2Au2Ge", "space_group": "C2/c", "property": "orbital make-up of the electronic states", "method": {"name": "r²SCAN, with Löwdin's projections of the states", "program": "our DFT code", "known_error": "In our tests on 61 crystals, our DFT code and VASP agreed within 0.05 eV on a centre and 1 point on a share nine times in ten, but another choice of orbitals often changes a share by 10 to 60% of itself, and typically moves a centre by 0.1 eV, or by 0.3 for an early metal's d and 0.7 for a metal's p."}, "notes": ["Our DFT code projects the states on free atoms' orbitals, made orthogonal by Löwdin's method, and our own script averages over energy, so counts and shares are approximate.", "A shell's centre is the mean energy of the middle 80% of its filled states, over all its element's atoms, and its marks are the means around their 10% and 90% points. Its count includes its share of the bonds, so a formally empty shell has one too.", "Energies are from the Fermi level, and states are counted down to −12 eV, or −17 for Ge 4s and Ge 4p. A shell may have gaps between its marks, so its centre is a mean and needn't be a level. Weight in a distant band can pull a mark far out, and the centre too.", "Densities of states are of both spins, and are converged to about 5%, except beside narrow peaks and in dips. Those at the Fermi level are averaged over about 0.1 eV, so beside a steep edge they take in its tail.", "The rest of the states lies in shells that aren't named, such as most elements' outer s, or in no orbital, as between the atoms. Most metals' empty p shells aren't projected on, so their neighbours' counts and shares take in part of that weight.", "The empty d shell of Ca is projected on for the shares, and not for the counts.", "The d shell of Ca is wide enough to take in part of the neighbours' states, so its weight at the Fermi level can be too high.", "These states are calculated without spin–orbit coupling, which would split Au 5d."], "values": {"filled_shells": {"Au 5d": {"electrons_per_atom": 9.8, "centre_eV": -5.09, "lower_mark_eV": -6.0, "upper_mark_eV": -4.0}, "Ge 4s": {"electrons_per_atom": 1.7, "centre_eV": -8.46, "lower_mark_eV": -9.9, "upper_mark_eV": -3.4}, "Ge 4p": {"electrons_per_atom": 3.8, "centre_eV": -2.6, "lower_mark_eV": -5.9, "upper_mark_eV": -0.7}}, "states_at_the_fermi_level_per_eV_per_atom": 0.27, "mean_states_per_eV_per_atom_in_ranges_from_the_fermi_level": {"−1.5 to 0 eV": 0.39, "−0.3 to 0 eV": 0.21, "0 to 0.3 eV": 0.41, "0 to 1.5 eV": 0.56}, "shares_at_the_fermi_level_percent": {"Ca 3d": 35, "Ge 4p": 16, "Au 5d": 7, "Ge 4s": 3, "the rest": 39}, "states_at_the_fermi_level_per_eV_per_atom_of_its_element": {"Ca 3d": 0.24, "Au 5d": 0.048, "Ge 4s": 0.045, "Ge 4p": 0.21}}, "structure": {"cell": {"a": 10.039, "b": 5.78, "c": 8.06, "beta": 106.91}, "sites": [["Ca", "8f", 0.154, 0.131, 0.1508], ["Au", "8f", 0.1294, 0.3786, 0.484], ["Ge", "4e", 0, 0.6958, 0.25]], "relaxed_in": "r²SCAN", "starting_structure": "a calculated one from the Alexandria database"}, "ground_state": {"method": "r²SCAN", "program": "our DFT code", "energy_above_hull_meV_per_atom": 77, "magnetic_order": "none"}, "notes_on_the_results": {"notes": ["Within 1.5 eV of the Fermi level the density of states, per eV and atom and averaged over about 0.1 eV, is highest (0.80) at +1.35 eV. Within 1.5 eV of the Fermi level it is lowest (0.20) at −0.15 eV."]}, "run_times": {"this_property": ["Our DFT code, r²SCAN single point with density of states, 2 runs (10 atoms, 320 k-points, 1,764-point k-mesh for the density of states): 77 s to 1.8 min each on 16 vCPUs (Intel Xeon).", "Of these, the runs added for the analysis of the shells used 21 vCPU-minutes.", "Of these, the runs added for the analysis of the Fermi level used 29 vCPU-minutes."]}}